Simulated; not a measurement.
{"formula": "Mg6ZnIn12", "space_group": "R-3", "property": "electric field gradients and quadrupole couplings", "method": {"name": "r²SCAN", "program": "dft", "known_error": "In our tests on 74 crystals, 83 quadrupole couplings of various elements lay typically 10% from the measured ones, and within 25% four times in five, though small ones can be far off."}, "notes": ["The gradients are for atoms at rest. Vzz is the tensor's principal value of largest size. A coupling is the size of eQVzz/h, for the isotope's tabulated quadrupole moment Q (Stone, IAEA, INDC(NDS)-0833, 2021). A site's number counts its element's sites in the structure's order.", "Spin–orbit coupling is left out, which can move the gradients at and beside In. In our tests it moved some heavy elements' by next to nothing, and Bi's in Bi₂Se₃ by over half."], "caution": "Some of these results are doubtful; see the notes after them.", "values": {"sites": {"Mg": {"Vzz_1e21_V_per_m2": 0.66, "asymmetry": 0.16, "isotope": "25Mg", "quadrupole_coupling_size_MHz": 3.16, "highest_NQR_line_MHz": 0.945}, "Zn": {"Vzz_1e21_V_per_m2": 2.23, "asymmetry": 0.0, "isotope": "67Zn", "quadrupole_coupling_size_MHz": 6.57, "highest_NQR_line_MHz": 1.97}, "In1": {"Vzz_1e21_V_per_m2": 5.14, "asymmetry": 0.8, "Vzz_axis": "at 77° to its shortest bond (to Zn)", "isotope": "115In", "quadrupole_coupling_size_MHz": 95.9, "highest_NQR_line_MHz": 15.1}, "In2": {"Vzz_1e21_V_per_m2": -7.36, "asymmetry": 0.52, "Vzz_axis": "at 19° to its shortest bond (to Mg)", "isotope": "115In", "quadrupole_coupling_size_MHz": 137, "highest_NQR_line_MHz": 22.4}}}, "structure": {"cell": {"a": 10.722, "c": 13.707}, "sites": [["Mg", "18f", 0.0299, 0.4332, 0.707], ["Zn", "3a", 0, 0, 0], ["In", "18f", 0.0312, 0.1854, 0.8238], ["In", "18f", 0.0537, 0.8541, 0.4039]], "relaxed_in": "r²SCAN", "starting_structure": "a calculated one from the Alexandria database"}, "ground_state": {"method": "r²SCAN", "program": "dft", "energy_above_hull_meV_per_atom": 70, "magnetic_order": "none"}, "notes_on_the_results": {"notes": ["At In1, a coarser mesh of k-points changes the gradient by 8%.", "By Löwdin's projections, In1's p orbital along the axis of Vzz holds 0.70 electrons, and the two across it 0.84 each on average; In2's p orbital along the axis of Vzz holds 0.87 electrons, and the two across it 0.64 each on average. These counts move charge from anions to cations, so they compare only between sites with like neighbours, and to about 0.03 electron. In our tests such counts followed large changes of a gradient, but not always those of about 10%.", "At Mg and Zn, a coarser mesh of k-points may change the gradient by up to a quarter, or by 0.04 × 10²¹ V/m² where it is small."]}, "run_times": {"this_property": ["r²SCAN single point with electric field gradients, 2 runs (19 atoms): 16 s (432 k-points) and 26 s (250 k-points) on 16 vCPUs.", "r²SCAN single point (19 atoms, 200 k-points): 20 s on 16 vCPUs (Intel Xeon).", "Together these used 17 vCPU-minutes."]}}